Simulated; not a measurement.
{"formula": "BiO(IO3)", "space_group": "Pca2_1", "property": "point defect", "of": {"defect": "Pb on Bi's site"}, "method": {"name": "HSE06 supercell at one k-point, with the atoms held where r²SCAN+rVV10 left them after a search in PBEsol, and corrected for its size", "program": "VASP 6.6.1, with our DFT code for the band gap and the permittivities, and pydefect 0.10.1 for the correction"}, "notes": ["Charges from +1 to −1 were calculated, in a supercell of 96 atoms whose images lie 11.4 Å apart. There, at one mean-value k-point, away from Γ, VASP relaxed nine defect structures with PBEsol, and then, with r²SCAN+rVV10, the best at each charge that the defect held. A relaxation stops, often at its first step in the second functional, once it is predicted to gain under 4 meV more in the first or 8 meV in the second, and that gain is counted. One that runs out of steps may have up to 50 meV left. The size correction (after Kumagai and Oba) uses a static permittivity of 17 to 41 by axis.", "Spin–orbit coupling is left out, and could move a level in the 6p shell of Pb by half an eV or more, though hardly one in its 6s shell.", "Only the nearest neighbours are listed, so longer bonds may be left out.", "In such a compound of Bi, HSE06's gap may be too wide as well as too narrow, and the levels' depths err with it.", "The remaining notes are on the crystal's structure and ground state.", "Without spin–orbit coupling, a wide gap in r²SCAN+rVV10 of an oxide of Bi is typically within about 10% of the measured edge of absorption.", "With spin–orbit coupling a gap in r²SCAN+rVV10 is usually too narrow, so it needn't be nearer the real one than the gap without."], "structure": {"cell": {"a": 5.621, "b": 11.016, "c": 5.702}, "sites": [["Bi", "4a", 0.016, 0.1102, 0], ["I", "4a", 0.0021, 0.368, 0.4776], ["O", "4a", 0.1177, 0.2189, 0.3859], ["O", "4a", 0.1531, 0.7017, 0.227], ["O", "4a", 0.2398, 0.001, 0.7359], ["O", "4a", 0.2418, 0.4315, 0.1342]], "relaxed_in": "r²SCAN+rVV10", "starting_structure": "a measured one from the Crystallography Open Database"}, "values": {"host_band_gap_eV": 3.54, "stable_charges": [1, -1], "transition_levels": [{"charges": "+1/-1", "above_valence_band_eV": 1.04, "below_conduction_band_eV": 2.51}]}, "ground_state": {"method": "r²SCAN+rVV10", "program": "our DFT code", "energy_above_hull_meV_per_atom": 0, "magnetic_order": "none"}, "notes_on_the_results": {"notes": ["VASP then ran HSE06 on four of the defect's structures and on the perfect cell, with the atoms held. Those are the states that were stable in r²SCAN or might become so, and the hybrid hasn't tested any other charge. The valence-band top is the perfect cell's highest level, moved by r²SCAN's step from its k-point to the true top, and the gap of 3.5 eV is HSE06's by our DFT code. These values leave out spin–orbit coupling, which narrows the ground state's gap by 0.23 eV.", "As the Fermi level rises through the gap, the defect's charge goes from +1 to −1. (+1/−1) lies 1.04 eV above the valence-band top and 2.51 eV below the conduction-band bottom. It takes more than one electron at once (negative U), and there the charge 0 lies 0.12 eV higher.", "Counting from the valence-band top, the study from r²SCAN+rVV10's energies, in the same gap, has (+1/−1) at 1.16 eV.", "At a charge of −1, it has 7 O at 2.48 to 2.71 Å, where Bi had 7 O at 2.27 to 2.76 Å. At a charge of +1, it has 7 O at 2.22 to 2.49 Å, where Bi had 7 O at 2.27 to 2.76 Å."], "on_the_method": {"known_error": "Only two deep acceptors' levels were checked, which were 0.06 and 0.13 eV deeper than measured."}}, "run_times": {"this_property": ["Our DFT code, r²SCAN single point (24 atoms, 24 k-points): 15 s on 4 vCPUs (AMD EPYC).", "Our DFT code, r²SCAN single point (24 atoms, 120 k-points): 10 s on 16 vCPUs (AMD EPYC).", "Our DFT code, r²SCAN single point with band energies, 3 runs (24 atoms, 24 k-points): from 13 s (bands at 48 k-points) to 21 s (bands at 61 k-points) on 16 vCPUs, summing to 54 s.", "Our DFT code, HSE06 single point with band energies (24 atoms, 24 k-points, bands at 4 k-points): 2.8 min on 16 vCPUs (AMD EPYC).", "Our DFT code, r²SCAN single point with band energies (24 atoms, 75 k-points, bands at 4 k-points): 31 s on 4 vCPUs (AMD EPYC).", "Our DFT code, r²SCAN DFPT Γ-point phonons, permittivity and Born charges with their ground state (24 atoms, 24 k-points, further k-points of its own for the field's response): 1.8 min on 16 vCPUs (AMD EPYC).", "Our DFT code, r²SCAN DFPT Γ-point phonons with their ground state (24 atoms, 100 k-points): 3.3 min on 16 vCPUs (AMD EPYC).", "pydefect, finite-size charge corrections, 17 runs: 2 to 3 s each on 4 vCPUs (Intel Xeon), summing to 36 s.", "Its runs, timed or not, include those on the perfect crystal, and the semilocal search for the defect's structures."]}}